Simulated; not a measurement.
{"formula": "Pd4AgAu5", "space_group": "P4/mmm", "property": "electric field gradients and quadrupole couplings", "method": {"name": "r²SCAN", "program": "our DFT code", "known_error": "These runs use's own PAW data, which differ from the ground state's."}, "notes": ["The gradients are for atoms at rest. Vzz is the tensor's principal value of largest size. A coupling is the size of eQVzz/h, for the isotope's tabulated quadrupole moment Q (Stone, IAEA, INDC(NDS)-0833, 2021). A site's number counts its element's sites in the structure's order.", "Spin–orbit coupling is left out, which can move the gradients at and beside Au. In our tests it moved some heavy elements' by next to nothing, and Bi's in Bi₂Se₃ by over half."], "caution": "Some of these results are doubtful; see the notes after them.", "structure": {"cell": {"a": 3.227, "c": 15.883}, "sites": [["Pd", "2g", 0, 0, 0.2036], ["Pd", "2g", 0, 0, 0.4013], ["Ag", "1a", 0, 0, 0], ["Au", "1d", 0.5, 0.5, 0.5], ["Au", "2h", 0.5, 0.5, 0.1053], ["Au", "2h", 0.5, 0.5, 0.3029]], "relaxed_in": "r²SCAN", "starting_structure": "a calculated one from the Alexandria database"}, "values": {"sites": {"Pd1": {"Vzz_1e21_V_per_m2": 0.55, "asymmetry": 0.0, "isotope": "105Pd", "quadrupole_coupling_size_MHz": 8.71, "highest_NQR_line_MHz": 2.61}, "Pd2": {"Vzz_1e21_V_per_m2": null}, "Ag": {"Vzz_1e21_V_per_m2": -2.02, "asymmetry": 0.0}, "Au1": {"Vzz_1e21_V_per_m2": -0.91, "asymmetry": 0.0, "Vzz_axis": "along c", "isotope": "197Au", "quadrupole_coupling_size_MHz": 12.0, "highest_NQR_line_MHz": 6.02}, "Au2": {"Vzz_1e21_V_per_m2": 2.48, "asymmetry": 0.0, "Vzz_axis": "along c", "isotope": "197Au", "quadrupole_coupling_size_MHz": 32.8, "highest_NQR_line_MHz": 16.4}, "Au3": {"Vzz_1e21_V_per_m2": -0.6, "asymmetry": 0.0, "Vzz_axis": "along c", "isotope": "197Au", "quadrupole_coupling_size_MHz": 7.92, "highest_NQR_line_MHz": 3.96}}}, "ground_state": {"method": "r²SCAN", "program": "our DFT code", "energy_above_hull_meV_per_atom": 31, "magnetic_order": "none"}, "notes_on_the_results": {"notes": ["In 10²¹ V/m², Vzz comes out as −0.18 (asymmetry 0.00) at Pd2. That isn't given as a value, since it changes much with the k-points.", "By Löwdin's projections in our DFT code, Au1's d orbitals hold 9.74 electrons, and dxy + dx²−y² − (dxz + dyz)/2 − dz² is 0.00, with z along the axis of Vzz; Au2's d orbitals hold 9.79 electrons, and dxy + dx²−y² − (dxz + dyz)/2 − dz² is 0.00, with z along the axis of Vzz; Au3's d orbitals hold 9.75 electrons, and dxy + dx²−y² − (dxz + dyz)/2 − dz² is 0.00, with z along the axis of Vzz. These counts move charge from anions to cations, so they compare only between sites with like neighbours, and to about 0.03 electron. A positive imbalance makes Vzz more positive, but uneven p orbitals, which aren't counted, often outweigh it.", "The gradient at Pd1 is what is left of large parts that cancel. In our repeats of gradients over 0.3 × 10²¹ V/m² that passed our other checks, our DFT code's and VASP's sizes differed by over a quarter at 3 of 36 sites of Pd.", "The gradient at Au1, Au2 and Au3 is less sure than the known error says. Those of linear gold(I) were 11 to 38% too small, and those of square-planar gold(III) up to 1.9 mm/s off, most of all where the measured one is near zero.", "At Pd1 and Ag, a coarser mesh of k-points may change the gradient by up to a quarter, or by 0.04 × 10²¹ V/m² where it is small."]}, "run_times": {"this_property": ["Our DFT code, r²SCAN single point with electric field gradients (10 atoms, 2,400 k-points): 2.2 min on 4 vCPUs (Intel Xeon).", "Our DFT code, r²SCAN single point with electric field gradients on a coarser k-mesh as a check (10 atoms, 1,176 k-points): 40 s on 4 vCPUs (Intel Xeon).", "Our DFT code, r²SCAN single point (10 atoms, 512 k-points): 33 s on 4 vCPUs (AMD EPYC).", "Together these used 14 vCPU-minutes."]}}